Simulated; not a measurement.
{"formula": "Sc6Rh2In", "space_group": "Immm", "property": "magnetic moments under pressure", "method": {"name": "r²SCAN, from cells of slightly less and more volume with the shape and atoms relaxed, at 0 K", "program": "dft", "known_error": "In our tests of r²SCAN on three strongly magnetic metals, the net moment's fall with pressure was within 12% of the measured one in two of them, but three times too small in YFe₂, and in 29 crystals whose d ln m/d ln V was 1 or more, another meta-GGA found no magnetic order in half, and typically differed by a factor of two in the rest."}, "caution": "The crystal's structure or ground state is in some doubt; see the notes after the results.", "structure": {"cell": {"a": 8.823, "b": 8.97, "c": 9.694}, "sites": [["Sc", "8l", 0, 0.2928, 0.2381], ["Sc", "8m", 0.1983, 0, 0.1725], ["Sc", "8n", 0.289, 0.3139, 0], ["Rh", "4g", 0, 0.1631, 0], ["Rh", "4i", 0, 0, 0.3638], ["In", "2b", 0, 0.5, 0.5], ["In", "2d", 0.5, 0, 0.5]], "relaxed_in": "r²SCAN", "starting_structure": "a calculated one from the Alexandria database"}, "values": {"log_moment_slope_with_log_volume": -2.21, "hydrostatic_bulk_modulus_GPa": 81.5}, "ground_state": {"method": "r²SCAN", "program": "dft", "energy_above_hull_meV_per_atom": 29, "magnetic_order": "ferromagnetic", "kind_of_order_is_decided_in_this_method": false}, "notes_on_the_results": {"notes": ["With 2% less and more volume (steps of 0.02 in ln V), and the shape and atoms relaxed, in the same magnetic order, the pressure changes by +1.70 and −1.56 GPa, which is a bulk modulus of 81.5 GPa. Each 1% of volume changes a by 0.32%, b by 0.38% and c by 0.30%.", "The integral of the spin density's size, which is 0.05 μB per atom, changes by +3.98% when squeezed and by −4.84% when stretched, so d ln m/d ln V is −2.21. The net moment changes by +0.014 and −0.017 μB per formula unit.", "The remaining notes are on the crystal's structure and ground state.", "DFT often gives a metal weak moments that the real one lacks, so this one's may not be real."]}, "run_times": {"this_property": ["r²SCAN relaxation in a fixed cell, 8 runs (18 atoms, 256 k-points, spin-polarised): from 1.9 min (2 steps) to 7.2 min (4 steps) on 16 vCPUs (Intel Xeon), summing to 29 min."]}}